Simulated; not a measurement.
{"formula": "ScAlTe3", "space_group": "Ama2", "property": "surface energy and band edges", "of": {"face": "(0 1 0)", "termination": "Te, with Te at 0.91 Å and Al at 1.27 Å beneath it as cut"}, "method": {"name": "r²SCAN+rVV10 on a slab, with HSE06 for the band edges that are marked so", "program": "dft", "known_error": "In our tests on ten faces, ionisation energies were on average 0.4 eV off in HSE06 and 0.8 in r²SCAN, and up to 1.1 and 1.7 too low (MgO), and seven faces' affinities 0.3 and 0.4 eV off on average, and up to 0.9 and 1.2; the surface energy is untested."}, "notes": ["Layers, chains or molecules can stay where the learned potential left them, with forces under the limit, so the outer atoms' moves are unsure.", "The cut breaks no bond between nearest neighbours.", "The slab is bare and stoichiometric. A learned potential (PET-OMat) chose its cut and starting positions, from which r²SCAN+rVV10 relaxed it, with its middle held. A reconstruction may have been missed.", "The remaining notes are on the crystal's structure and ground state.", "Without spin–orbit coupling, a narrow gap in r²SCAN+rVV10 of a compound of Sb, Te, Hg or Tl can be too wide as well as too narrow.", "With spin–orbit coupling a gap in r²SCAN+rVV10 is usually too narrow, so it needn't be nearer the real one than the gap without."], "structure": {"cell": {"a": 4.152, "b": 23.335, "c": 6.892}, "sites": [["Sc", "4b", 0.25, 0.1709, 0], ["Al", "4b", 0.25, 0.3725, 0.0813], ["Te", "4b", 0.25, 0.0732, 0.7312], ["Te", "4b", 0.25, 0.2722, 0.2595], ["Te", "4b", 0.25, 0.3878, 0.7106]], "relaxed_in": "r²SCAN+rVV10", "starting_structure": "a calculated one from the Alexandria database", "slab": {"atoms": 20, "thickness_A": 23.3, "surface_cell": {"a": 4.15, "b": 6.89, "gamma": 90.0}}}, "values": {"surface_energy_J_per_m2": 0.082, "cleavage_energy_meV_per_A2": 10.3, "ionisation_energy_eV": 5.38, "electron_affinity_eV": 4.42, "ionisation_energy_hse06_eV": 5.56, "electron_affinity_hse06_eV": 4.18, "gap_at_face_eV": 0.96, "tensile_surface_stress_averaged_over_directions_N_per_m": 0.0, "outer_atoms_move_out_from_slab_middle_A": {"Te": 0.02}}, "ground_state": {"method": "r²SCAN+rVV10", "program": "dft", "energy_above_hull_meV_per_atom": 18, "magnetic_order": "none"}, "notes_on_the_results": {"notes": ["The values leave out spin–orbit coupling, which takes the crystal's gap from 0.96 to 0.79 eV, and can move both band edges."]}, "run_times": {"this_property": ["The learned potential PET-OMat, first guess at the structure, which DFT may not use (10 atoms): 17 s on 4 vCPUs (AMD EPYC).", "The learned potential PET-OMat, screening and relaxations of candidate slabs (at most 128 atoms, 13 faces): 3.6 min on 16 vCPUs (AMD EPYC).", "r²SCAN+rVV10 relaxation in a fixed cell (10 atoms, 24 k-points, cell with vacuum, 4 steps): 19 s on 4 vCPUs (AMD EPYC 9R45).", "r²SCAN+rVV10 relaxation in a fixed cell (20 atoms, 24 k-points, cell with vacuum, 4 steps): 41 s on 16 vCPUs (Intel Xeon).", "r²SCAN+rVV10 single point, 3 runs (10 atoms): from 14 s (12 k-points, cell with vacuum) to 29 s (105 k-points) on 4 vCPUs (Intel Xeon), summing to 64 s.", "r²SCAN+rVV10 single point (20 atoms, 35 k-points, cell with vacuum): 14 s on 16 vCPUs (Intel Xeon).", "r²SCAN+rVV10 single point with band energies (20 atoms, 35 k-points, bands at 26 k-points, cell with vacuum): 43 s on 16 vCPUs (Intel Xeon).", "r²SCAN+rVV10 single point with band energies, 2 runs (10 atoms, bands at 1 k-point): 19 s (56 k-points) and 20 s (60 k-points) on 4 vCPUs (Intel Xeon).", "HSE06 single point with band energies (10 atoms, 56 k-points, bands at 3 k-points): 61 s on 16 vCPUs (AMD EPYC).", "HSE06 single point (10 atoms, 12 k-points, cell with vacuum): 29 s on 16 vCPUs (Intel Xeon).", "Together these used 1.9 vCPU-hours."]}}